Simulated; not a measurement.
{"formula": "Y4NS2", "space_group": "R-3m", "property": "magnetic ground state among collinear orders", "method": {"name": "r²SCAN", "program": "dft", "known_error": "On metals with no moment on V to Ni or in an f shell in our tests, it told rightly whether a magnet has a net moment or is an antiferromagnet in 4 of 7, gave moments to 7 of 18 that have no magnetic order, and made weak magnets' moments several times too large. Its competing phases and elements may have used any of our builds. Put on one zero, their energies agreed within 0.13 meV per atom in nine of ten, but about one magnetic run in fifty ended in another state."}, "notes": ["The moments are spins alone, and a site's is that within a sphere whose radius is about 0.4 of its atom's shortest bond.", "A label such as Y1 counts that element's sites, in the structure's order.", "r²SCAN can give a metal moments that are too large, or that the real one lacks, and can choose the wrong order."], "caution": "Some of these results are doubtful; see the notes after them.", "values": {"magnetic_order": "antiferromagnetic", "kind_of_order_is_decided_in_this_method": true, "net_moment_μB_per_formula_unit": 0.0, "site_moments_μB": {"Y1": [0.2, -0.2]}, "list_of_orders": [{"order": "parallel spins", "energy_meV_per_magnetic_atom": 0}, {"order": "the ground state's order (spins opposed in none of the Y1–Y1 pairs at 6.32 Å and all at 9.68 Å)", "energy_meV_per_magnetic_atom": 2.7}, {"order": "spins opposed in half of the Y1–Y1 pairs at 6.32 Å (0.2 μB on only half of the Y)", "energy_meV_per_magnetic_atom": 17.3}, {"order": "no moments", "energy_meV_per_magnetic_atom": 64}]}, "structure": {"cell": {"a": 3.682, "c": 37.686}, "sites": [["Y", "6c", 0, 0, 0.1287], ["Y", "6c", 0, 0, 0.2988], ["N", "3a", 0, 0, 0], ["S", "6c", 0, 0, 0.4148]], "relaxed_in": "r²SCAN", "starting_structure": "a calculated one from the Alexandria database"}, "ground_state": {"method": "r²SCAN", "program": "dft", "energy_above_hull_meV_per_atom": 19}, "notes_on_the_results": {"notes": ["By their coarse meshes of k-points, the list's energies can be several meV off.", "Spins are parallel out to 8.97 Å, and opposed in 1/7 of the Y1–Y1 pairs at 9.70 Å and in none at 9.74 Å. The spins form (001) layers 2.9 to 9.7 Å apart, two up and two down.", "This is the lowest state found from ten collinear starts. The list's distances and energies, per magnetic atom, are from rougher runs with fewer k-points, on the structure relaxed from parallel spins. With the two compared states relaxed and with the full k-points, this state lies 6.0 meV per magnetic atom below parallel spins. The atoms that count as magnetic here are half of the Y."]}}